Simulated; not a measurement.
{"formula": "BaMnFeF7", "space_group": "Cc", "property": "band gap", "method": {"name": "HSE06, without phonons or spin–orbit coupling", "program": "dft", "known_error": "In our tests on 44 magnetic insulators of 3d metals, HSE06 missed the measured gap, mostly an edge of absorption, by 0.7 eV on average, and was usually too wide."}, "notes": ["Whether the gap is direct is judged in the zone of the magnetic cell, which is twice as large as the crystal's primitive cell and folds its bands.", "Excitations within a partly filled d shell can absorb light far below this gap.", "The remaining notes are on the crystal's structure and ground state.", "r²SCAN+U can choose the wrong magnetic order, or give one to a crystal that really has none."], "caution": "The crystal's structure or ground state is in some doubt; see the notes after the results.", "structure": {"cell": {"a": 11.022, "b": 10.254, "c": 5.505, "beta": 119.86}, "sites": [["Ba", "4a", 0, 0.1819, 0], ["Mn", "4a", 0.1917, 0.4156, 0.6658], ["Fe", "4a", 0.3051, 0.1136, 0.8527], ["F", "4a", -0.0081, 0.3119, 0.5332], ["F", "4a", 0.0955, 0.4238, 0.2209], ["F", "4a", 0.1208, 0.0496, 0.7154], ["F", "4a", 0.249, 0.2673, 0.988], ["F", "4a", 0.2576, 0.2183, 0.5279], ["F", "4a", 0.3492, 0.4913, 0.6033], ["F", "4a", 0.3559, 0.0389, 0.2194]], "relaxed_in": "r²SCAN+U (U = 1.7 eV on Mn and 2.5 eV on Fe)", "starting_structure": "a calculated one from the Open Quantum Materials Database"}, "values": {"band_gap_eV": 3.07, "gap_type": "direct", "least_direct_gap_eV": 3.07, "sizes_of_the_largest_moments_within_atomic_spheres_μB": {"Mn": 4.21, "Fe": 4.08, "F": 0.11}}, "ground_state": {"method": "r²SCAN+U", "program": "dft", "energy_above_hull_meV_per_atom": 14, "band_gap_eV": 1.96, "magnetic_order": "antiferromagnetic"}, "notes_on_the_results": {"notes": ["The remaining notes are on the crystal's structure and ground state.", "The crystal's relaxation moved far from the starting structure.", "The crystal lies 14 meV per atom above another structure of this formula, a measured one (COD 1000498) in space group P2_1/c."]}, "run_times": {"this_property": ["HSE06 single point with band energies (40 atoms, 16 k-points, bands at 4 k-points, spin-polarised): 86 s on 32 vCPUs (Intel Xeon)."]}}